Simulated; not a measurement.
{"material": "amorphous Hf₆₇Lu₁₈Ta₉La₆ oxide", "family": "amorphous high-κ oxides", "design": {"base": "Hf", "second": "La", "second_percent": 6, "third": "Ta", "third_percent": 9, "fourth": "Lu", "fourth_percent": 18, "nitrogen": 0}, "nominal_atomic_percent": {"Hf": 22.91, "La": 2.05, "Lu": 6.15, "O": 65.81, "Ta": 3.08}, "method": "One cell of this glass, which learned potentials quenched from the melt and DFT then relaxed. One cell's values scatter about the glass's. Springs kept the hot anions from pairing. So fast a quench leaves more disorder than a real glass has, and the composition may really crystallise or unmix. VASP then calculated the cells in r²SCAN+rVV10 at one k-point, without spin. A cell counts as relaxed if no force is over 0.15 eV/Å. A learned potential proposes how the ions follow a strain or a field, and directions in which it slides are pinned. That can leave one cell's modulus a fifth too high. The moduli are Voigt's averages, an upper bound. Neighbours are counted within 1.32 times the cation's usual distance to its three nearest anions, and their means are over the cations. The mean bond length averages each kind of bond's median. The formation energy is from the elements' crystals and molecules, whose runs had their own cutoff and k-meshes, with no correction. The electrons' responses are plain r²SCAN's. The spectrum is of independent electrons on a finer mesh, with the empty bands raised by HSE06's shift. Tauc's line is fitted where α is 30,000 to 200,000 per cm, and no gap is given where it ends well below the cells' lowest transitions. The index is at 633 nm, from ε∞ in a finite field, with that spectrum's dispersion.", "check_against_measurements": {"summary": "Against measurements on dense films and bulk glasses of oxides and oxynitrides, this method's mean error, and its root-mean-square error in a change, were: density 1% low and 5% (45 cases); Young's modulus 18% low and 21% (29 cases); index 1% high and 3% (34 cases); dielectric constant κ 3% low and 37% (76 cases); Tauc gap 13% low and 23% (31 cases, and 1 with no value). Over amorphous materials of all sorts, they were 1% high and 2% for 50 bond lengths, and 1% high and 13% for 53 coordination numbers. No formation energy or thermal conductivity was compared.", "properties": {"density": {"bar": "met", "least_change_taken_as_resolved": "12%"}, "Young's modulus": {"bar": "missed, with an error in a change of 21% (23% among films), against a bar of 11% and 64% for predicting no change", "least_change_taken_as_resolved": "26%"}, "refractive index": {"bar": "missed, with an error in a change of 4.1% among films, against a bar of 3.5% and 19% for predicting no change", "least_change_taken_as_resolved": "7%"}, "dielectric constant κ": {"bar": "missed, with an error in a change of 37% (45% among films), against a bar of 15% and 90% for predicting no change", "least_change_taken_as_resolved": "57%"}, "Tauc gap": {"bar": "missed, with an error in a change of 23%, against a bar of 9% and 39% for predicting no change", "least_change_taken_as_resolved": "26%"}, "mean bond length": {"bar": "missed, with an error in a change of 2.7% among films, against a bar of 2% and 22% for predicting no change", "least_change_taken_as_resolved": "4%"}, "mean coordination number": {"bar": "missed, with an error in a change of 13% (15% among films), against a bar of 10% and 69% for predicting no change", "least_change_taken_as_resolved": "17%"}}}, "atoms_in_the_cell": {"Hf": 23, "La": 2, "Lu": 7, "O": 67, "Ta": 3}, "density_g_per_cm3": 9.385, "youngs_modulus_gpa": 152.171, "mean_coordination": 6.486, "mean_bond_length_angstrom": 2.153, "formation_energy_ev_per_atom": -3.705, "static_dielectric_constant": 20.377, "refractive_index": 2.1, "tauc_gap_ev": 5.3, "bulk_modulus_gpa": 139.165, "shear_modulus_gpa": 57.739, "electronic_dielectric_constant": 4.279, "hse06_gap_between_levels_at_gamma_ev": 5.176, "failures": [], "structure_from_the_learned_potential": {"cubic_cell_side_angstrom": 10.902, "positions_angstrom": {"Hf": [[4.589, 3.796, 3.062], [6.145, 3.373, 0.085], [7.597, 8.879, 0.869], [7.615, 2.627, 2.776], [4.441, 1.075, 5.751], [4.195, 6.086, 5.998], [2.377, 3.072, 7.753], [5.692, 4.999, 8.416], [9.961, 9.534, 8.648], [7.416, 6.07, 3.207], [2.068, 9.704, 2.674], [5.58, 1.055, 8.767], [4.656, 0.53, 1.051], [0.732, 6.008, 8.134], [5.018, 8.812, 9.035], [9.932, 0.947, 3.257], [1.032, 1.166, 10.855], [10.142, 2.309, 7.916], [6.991, 3.172, 5.848], [7.288, 7.027, 6.383], [2.759, 3.902, 10.857], [1.974, 8.901, 10.218], [2.35, 8.707, 6.467]], "La": [[10.101, 4.643, 5.136], [5.241, 8.928, 3.643]], "Lu": [[10.169, 4.098, 0.912], [0.76, 0.218, 5.724], [7.722, 10.865, 5.994], [5.082, 6.508, 0.615], [2.142, 6.149, 2.9], [10.09, 8.276, 5.115], [8.657, 1.036, 0.147]], "O": [[1.141, 4.366, 3.791], [2.632, 2.442, 5.512], [6.963, 5.369, 10.327], [3.191, 8.026, 2.632], [6.092, 4.759, 1.99], [9.262, 0.382, 7.733], [6.248, 3.146, 8.889], [5.757, 2.214, 2.028], [10.862, 2.152, 4.908], [9.946, 5.282, 9.545], [0.942, 1.476, 7.443], [6.134, 10.152, 8.02], [8.775, 3.27, 6.779], [9.052, 7.38, 0.208], [1.188, 0.669, 3.42], [9.734, 10.492, 4.757], [8.93, 8.496, 2.49], [3.844, 7.999, 5.407], [10.551, 6.502, 6.521], [5.229, 2.704, 4.681], [6.342, 1.527, 6.819], [8.576, 6.496, 4.865], [5.39, 7.103, 7.659], [0.849, 8.601, 1.248], [8.18, 0.733, 2.221], [10.168, 2.195, 9.922], [0.51, 3.99, 7.29], [0.624, 5.851, 1.187], [10.55, 0.637, 1.303], [2.316, 6.635, 6.919], [8.08, 3.16, 0.761], [0.588, 10.407, 9.674], [0.133, 7.006, 3.539], [3.878, 4.516, 7.43], [7.663, 5.68, 7.902], [4.598, 4.857, 10.18], [4.588, 10.604, 10.034], [3.713, 7.89, 10.559], [3.449, 5.038, 1.598], [6.439, 7.967, 10.277], [7.53, 4.212, 4.123], [4.244, 2.448, 0.104], [9.08, 5.658, 2.168], [3.128, 2.508, 2.736], [6.056, 6.87, 4.765], [9.705, 2.949, 2.744], [3.96, 1.636, 7.679], [0.626, 7.77, 9.253], [2.181, 2.287, 9.58], [1.973, 4.792, 9.261], [6.026, 4.9, 6.317], [5.747, 10.622, 5.081], [2.434, 10.701, 0.679], [3.726, 5.217, 4.258], [6.548, 1.316, 10.56], [6.07, 10.043, 1.459], [3.83, 10.686, 2.81], [1.296, 9.125, 4.548], [2.928, 10.624, 5.928], [3.025, 9.066, 8.364], [8.762, 7.897, 8.423], [8.055, 8.781, 5.991], [7.97, 1.718, 4.599], [1.161, 3.033, 0.935], [0.274, 9.296, 6.932], [6.466, 7.426, 2.027], [8.676, 9.93, 10.363]], "Ta": [[8.453, 6.378, 9.558], [1.664, 2.586, 3.933], [10.34, 7.286, 1.787]]}}, "structure_relaxed_by_dft": {"cubic_cell_side_angstrom": 10.852, "positions_angstrom": {"Hf": [[4.54, 3.768, 3.056], [6.101, 3.375, 0.092], [7.583, 8.87, 0.891], [7.578, 2.611, 2.758], [4.416, 1.078, 5.714], [4.187, 6.061, 5.967], [2.361, 3.056, 7.704], [5.636, 4.992, 8.399], [9.919, 9.465, 8.611], [7.383, 6.027, 3.212], [2.093, 9.634, 2.652], [5.523, 1.064, 8.74], [4.627, 0.542, 1.066], [0.708, 5.988, 8.099], [5.004, 8.773, 8.99], [9.858, 0.899, 3.231], [1.042, 1.153, 10.821], [10.087, 2.328, 7.899], [6.965, 3.161, 5.827], [7.283, 6.964, 6.383], [2.736, 3.901, 10.811], [1.973, 8.885, 10.144], [2.329, 8.659, 6.416]], "La": [[10.069, 4.61, 5.08], [5.256, 8.892, 3.649]], "Lu": [[10.134, 4.055, 0.877], [0.773, 0.235, 5.7], [7.698, 10.818, 5.999], [5.018, 6.524, 0.676], [2.135, 6.138, 2.907], [10.023, 8.232, 5.052], [8.619, 1.048, 0.103]], "O": [[1.146, 4.331, 3.731], [2.6, 2.406, 5.441], [6.896, 5.365, 10.315], [3.27, 7.962, 2.558], [6.069, 4.731, 2.037], [9.214, 0.407, 7.742], [6.202, 3.14, 8.86], [5.723, 2.206, 2.014], [10.803, 2.132, 4.853], [9.888, 5.262, 9.516], [0.931, 1.486, 7.414], [6.11, 10.116, 7.98], [8.737, 3.271, 6.754], [9.035, 7.38, 0.205], [1.165, 0.614, 3.371], [9.683, 10.44, 4.759], [8.95, 8.493, 2.504], [3.836, 7.961, 5.367], [10.465, 6.488, 6.508], [5.218, 2.712, 4.664], [6.286, 1.535, 6.803], [8.547, 6.457, 4.839], [5.376, 7.081, 7.63], [0.887, 8.545, 1.239], [8.117, 0.711, 2.177], [10.144, 2.262, 9.914], [0.498, 3.991, 7.249], [0.657, 5.814, 1.138], [10.487, 0.592, 1.274], [2.295, 6.603, 6.882], [8.032, 3.165, 0.747], [0.584, 10.384, 9.616], [0.131, 6.92, 3.522], [3.864, 4.492, 7.392], [7.618, 5.61, 7.9], [4.555, 4.853, 10.161], [4.539, 10.559, 9.987], [3.686, 7.856, 10.491], [3.436, 5.0, 1.614], [6.416, 7.951, 10.253], [7.565, 4.179, 4.124], [4.209, 2.446, 0.091], [9.043, 5.631, 2.137], [3.151, 2.418, 2.697], [6.035, 6.802, 4.742], [9.665, 2.903, 2.71], [3.908, 1.63, 7.642], [0.578, 7.767, 9.207], [2.156, 2.301, 9.545], [1.961, 4.792, 9.212], [6.01, 4.888, 6.298], [5.734, 10.601, 5.049], [2.444, 10.65, 0.681], [3.684, 5.184, 4.254], [6.492, 1.305, 10.533], [6.03, 9.998, 1.451], [3.819, 10.643, 2.838], [1.315, 9.038, 4.499], [2.92, 10.571, 5.901], [3.013, 9.023, 8.311], [8.654, 7.858, 8.359], [7.982, 8.732, 5.932], [7.934, 1.692, 4.572], [1.188, 2.98, 1.011], [0.259, 9.255, 6.887], [6.491, 7.413, 2.034], [8.639, 9.882, 10.297]], "Ta": [[8.383, 6.355, 9.536], [1.637, 2.538, 3.838], [10.307, 7.238, 1.756]]}}, "run_times": ["melt and quench on the learned potential PET-MAD-S 1.6 (with VASP's single points, to correct its pressure), 6 runs (97 to 103 atoms): 4,805 to 10,837 s each on 4 vCPUs (AMD EPYC, Intel Xeon).", "r²SCAN+rVV10 relaxation in VASP, 6 runs (97 to 103 atoms): 922 to 7,619 s each on 16 vCPUs (AMD EPYC, Intel Xeon).", "r²SCAN response to a field in VASP, 4 runs (97 to 102 atoms): 1,913 to 4,032 s each on 16 vCPUs (AMD EPYC, Intel Xeon).", "r²SCAN+rVV10 force constants in VASP, 4 runs (97 to 102 atoms): 1,581 to 2,557 s each on 16 vCPUs (AMD EPYC, Intel Xeon).", "r²SCAN+rVV10 elastic constants in VASP, 6 runs (97 to 103 atoms): 1,265 to 2,853 s each on 16 vCPUs (AMD EPYC, Intel Xeon).", "HSE06 levels in VASP, 4 runs (97 to 102 atoms): 390 to 707 s each on 16 vCPUs (AMD EPYC).", "r²SCAN optical spectrum in VASP, 4 runs (97 to 102 atoms): 797 to 1,792 s each on 16 vCPUs (AMD EPYC, Intel Xeon)."]}